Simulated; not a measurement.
{"formula": "BaAg2GeSeS3", "space_group": "Cm", "property": "band gap under pressure", "method": {"name": "r²SCAN+rVV10, from cells of slightly less and more volume with the shape and atoms relaxed, at 0 K", "program": "dft", "known_error": "In our tests of r²SCAN on nine mostly stiff crystals without moments, the gap's dE/d ln V was on average 1.0 eV from the measured one and its dE/dP 7 meV per GPa, though a soft crystal's error per GPa can be many times that."}, "notes": ["The remaining notes are on the crystal's structure and ground state.", "r²SCAN+rVV10 puts Cu's and Ag's filled d levels too high, so such a compound's gap is typically 0.6 to 1.1 eV too narrow, and can close."], "caution": "Some of these results are doubtful; see the notes after them.", "values": {"gap_slope_with_pressure_meV_per_GPa": -12.5, "gap_slope_with_log_volume_eV": 0.6, "least_direct_gap_slope_with_log_volume_eV": 3.11, "hydrostatic_bulk_modulus_GPa": 48.3}, "structure": {"cell": {"a": 8.077, "b": 9.672, "c": 6.331, "beta": 129.19}, "sites": [["Ag", "4b", 0, 0.2428, 0], ["Ba", "2a", 0.5018, 0, 0.487], ["Ge", "2a", 0.0178, 0, 0.51], ["Se", "2a", 0.6597, 0, 0.1103], ["S", "2a", 0.0416, 0, 0.8787], ["S", "4b", 0.1689, 0.1897, 0.5043]], "relaxed_in": "r²SCAN+rVV10", "starting_structure": "a calculated one from the Open Quantum Materials Database"}, "ground_state": {"method": "r²SCAN+rVV10", "program": "dft", "energy_above_hull_meV_per_atom": 5, "band_gap_eV": 0.82, "magnetic_order": "none"}, "notes_on_the_results": {"notes": ["With 2% less and more volume (steps of 0.02 in ln V), and the shape and atoms relaxed, the pressure changes by +1.00 and −0.93 GPa, which is a bulk modulus of 48.3 GPa. Each 1% of volume changes a by 0.71%, b by 0.16% and c by 0.34%, and the angles too.", "The r²SCAN+rVV10 gap changes by −12 meV when squeezed and by +12 meV when stretched, so dE/d ln V is 0.60 eV and dE/dP is −12.5 meV per GPa.", "The least direct gap changes by −61 meV when squeezed and by +64 meV when stretched, so its dE/d ln V is 3.11 eV and its dE/dP is −64.5 meV per GPa.", "Its elastic constants didn't settle whether the structure is mechanically stable, and these results are for it with its symmetry kept.", "A slope of under 1 eV in the volume is within the method's error, so even its sign is unsure."]}, "run_times": {"this_property": ["r²SCAN+rVV10 relaxation in a fixed cell, 7 runs (8 atoms, 192 k-points): from 10 s (3 steps) to 31 s (6 steps) on 16 vCPUs, summing to 2.0 min.", "r²SCAN+rVV10 single point with band energies, 3 runs (8 atoms, 5×5×5 k-mesh, bands at 60 k-points): 5 to 7 s each on 16 vCPUs (AMD EPYC), summing to 18 s.", "Together these used 37 vCPU-minutes."]}}